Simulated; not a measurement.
{"formula": "Ba7Pd(BO3)6", "space_group": "R-3", "property": "surface energy and band edges", "of": {"face": "(1 0 -1 1)", "terminations": ["B, with O at 0.13 Å beneath it as cut", "Ba, with 2 O at 0.33 Å beneath it as cut"]}, "method": {"name": "r²SCAN on a slab, with HSE06 for the band edges that are marked so", "program": "dft", "known_error": "In our tests on ten faces, ionisation energies were on average 0.4 eV off in HSE06 and 0.8 in r²SCAN, and up to 1.1 and 1.7 too low (MgO), and seven faces' affinities 0.3 and 0.4 eV off on average, and up to 0.9 and 1.2; the surface energy is untested."}, "notes": ["The band edges are the crystal's own, and leave out the face's states in the gap, which either side may hold.", "The cut breaks 15.5 Ba–O (2.64 to 3.03 Å) and 1.6 B–O (1.42 Å) bonds per nm², for the two new faces together.", "The slab's two sides differ, so its energy and stress are their means, and any pair of numbers is in the order of the terminations.", "The slab is bare and stoichiometric. A learned potential (PET-OMat) chose its cut and starting positions, from which r²SCAN relaxed it, with its middle held. A reconstruction may have been missed.", "The remaining notes are on the crystal's structure and ground state.", "In our tests on compounds of Rh, Ir, Pd, Pt or Au with oxygen or a halogen, the gap in r²SCAN was typically 30 to 50% narrower than HSE06's, which may itself be too wide."], "caution": "Some of these results are doubtful; see the notes after them.", "values": {"mean_surface_energy_J_per_m2": 0.76, "ionisation_energy_eV": [5.71, 4.17], "electron_affinity_eV": [3.75, 2.2], "ionisation_energy_hse06_eV": [6.54, 4.88], "electron_affinity_hse06_eV": [3.53, 1.87], "filled_surface_states_above_valence_top_eV": 0.45, "empty_surface_states_below_conduction_bottom_eV": 0.21, "mean_tensile_surface_stress_averaged_over_directions_N_per_m": 0.5, "outer_atoms_move_out_from_slab_middle_A": [{"B": -0.13}, {"Ba": -0.17}]}, "structure": {"cell": {"a": 13.068, "c": 9.537}, "sites": [["Ba", "3a", 0, 0, 0], ["Ba", "18f", 0.0365, 0.4678, 0.2994], ["Pd", "3b", 0, 0, 0.5], ["B", "18f", 0.057, 0.1881, 0.2545], ["O", "18f", 0.0096, 0.254, 0.2056], ["O", "18f", 0.0278, 0.1485, 0.3949], ["O", "18f", 0.0345, 0.866, 0.179]], "relaxed_in": "r²SCAN", "starting_structure": "a guess, made by putting other elements into another crystal's structure, and relaxing or resizing it with learned potentials", "slab": {"atoms": 96, "thickness_A": 21.9, "surface_cell": {"a": 8.19, "b": 8.19, "gamma": 105.9}}}, "ground_state": {"method": "r²SCAN", "program": "dft", "energy_above_hull_meV_per_atom": 0, "magnetic_order": "none"}, "notes_on_the_results": {"notes": ["Relaxing moves O atoms by up to 1.4 Å, so the values are of a face that has rearranged, and may no longer end as it was cut."]}, "run_times": {"this_property": ["The learned potential PET-OMat, first guess at the structure, which DFT may not use (32 atoms): 14 s on 4 vCPUs (AMD EPYC).", "The learned potential PET-OMat, screening and relaxations of candidate slabs, 5 runs: from 3.4 min (at most 128 atoms, 1 face) to 25 min (at most 128 atoms, 13 faces) on 16 vCPUs, summing to 48 min.", "r²SCAN single point, 19 runs: from 20 s (64 atoms, 9 k-points, cell with vacuum) to 35 min (192 atoms, 24 k-points, cell with vacuum) on 16 vCPUs, summing to 1.7 h.", "r²SCAN single point, 3 runs (32 atoms): from 15 s (36 k-points) to 51 s (45 k-points) on 4 vCPUs, summing to 81 s.", "r²SCAN relaxation in a fixed cell, 4 runs (4 k-points, cell with vacuum): from 26 s (64 atoms, 8 steps) to 58 s (96 atoms, 7 steps) on 16 vCPUs, summing to 2.5 min.", "r²SCAN single point with band energies, 2 runs (96 atoms, 9 k-points, cell with vacuum): 51 s (bands at 17 k-points) and 4.2 min (bands at 20 k-points) on 16 vCPUs.", "r²SCAN single point with band energies (32 atoms, 3×3×3 k-mesh, bands at 1 k-point): 15 s on 4 vCPUs (Intel Xeon).", "HSE06 single point with band energies (32 atoms, 3×3×3 k-mesh, bands at 2 k-points): 34 s on 16 vCPUs (AMD EPYC).", "HSE06 single point, 2 runs (64 atoms, 4 k-points, cell with vacuum): 1.8 to 2.8 min each on 16 vCPUs (Intel Xeon).", "Together these used 44 vCPU-hours.", "These runs were for 6 cuts of its faces together."]}}